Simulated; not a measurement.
{"formula": "Y2PtGa", "space_group": "P4/mmm", "property": "orbital make-up of the electronic states", "method": {"name": "r²SCAN, with Löwdin's projections of the states", "program": "our DFT code", "known_error": "In our tests on 61 crystals, our DFT code and VASP agreed within 0.05 eV on a centre and 1 point on a share nine times in ten, but another choice of orbitals often changes a share by 10 to 60% of itself, and typically moves a centre by 0.1 eV, or by 0.3 for an early metal's d and 0.7 for a metal's p."}, "notes": ["Our DFT code projects the states on free atoms' orbitals, made orthogonal by Löwdin's method, and our own script averages over energy, so counts and shares are approximate.", "A shell's centre is the mean energy of the middle 80% of its filled states, over all its element's atoms, and its marks are the means around their 10% and 90% points. Its count includes its share of the bonds, so a formally empty shell has one too.", "Energies are from the Fermi level, and states are counted down to −12 eV, or −17 for Y 4d, Ga 4s and Ga 4p. A shell may have gaps between its marks, so its centre is a mean and needn't be a level. Weight in a distant band can pull a mark far out, and the centre too.", "Densities of states are of both spins, and are converged to about 5%, except beside narrow peaks and in dips. Those at the Fermi level are averaged over about 0.1 eV, so beside a steep edge they take in its tail.", "The rest of the states lies in shells that aren't named, such as most elements' outer s, or in no orbital, as between the atoms. Most metals' empty p shells aren't projected on, so their neighbours' counts and shares take in part of that weight.", "The d shell of Y is wide enough to take in part of the neighbours' states, so its weight in the filled states and at the Fermi level can be too high.", "These states are calculated without spin–orbit coupling, which would split Pt 5d."], "values": {"filled_shells": {"Y 4d": {"electrons_per_atom": 2.0, "centre_eV": -2.61, "lower_mark_eV": -5.6, "upper_mark_eV": -0.4}, "Pt 5d": {"electrons_per_atom": 9.0, "centre_eV": -3.38, "lower_mark_eV": -4.0, "upper_mark_eV": -2.3}, "Ga 4s": {"electrons_per_atom": 1.2, "centre_eV": -6.53, "lower_mark_eV": -7.7, "upper_mark_eV": -3.0}, "Ga 4p": {"electrons_per_atom": 2.4, "centre_eV": -2.17, "lower_mark_eV": -4.7, "upper_mark_eV": -0.5}}, "states_at_the_fermi_level_per_eV_per_atom": 0.46, "mean_states_per_eV_per_atom_in_ranges_from_the_fermi_level": {"−1.5 to 0 eV": 0.52, "−0.3 to 0 eV": 0.49, "0 to 0.3 eV": 0.4, "0 to 1.5 eV": 0.75}, "shares_at_the_fermi_level_percent": {"Y 4d": 52, "Ga 4p": 19, "Pt 5d": 12, "Ga 4s": 2, "the rest": 14}, "states_at_the_fermi_level_per_eV_per_atom_of_its_element": {"Y 4d": 0.48, "Pt 5d": 0.23, "Ga 4s": 0.046, "Ga 4p": 0.36}}, "structure": {"cell": {"a": 4.943, "c": 3.585}, "sites": [["Y", "2e", 0, 0.5, 0.5], ["Pt", "1a", 0, 0, 0], ["Ga", "1c", 0.5, 0.5, 0]], "relaxed_in": "r²SCAN", "starting_structure": "a calculated one from the Alexandria database"}, "ground_state": {"method": "r²SCAN", "program": "our DFT code", "energy_above_hull_meV_per_atom": 108, "magnetic_order": "none"}, "notes_on_the_results": {"notes": ["Within 1.5 eV of the Fermi level the density of states, per eV and atom and averaged over about 0.1 eV, is highest (1.22) at the upper end of that range. Within 1.5 eV of the Fermi level it is lowest (0.39) at +0.20 eV.", "The remaining notes are on the crystal's structure and ground state.", "Another structure of this formula, one from Alexandria in space group P2_1/m, lies 80 meV per atom below the crystal."]}, "run_times": {"this_property": ["Our DFT code, r²SCAN single point with density of states (4 atoms, 490 k-points, 3,042-point k-mesh for the density of states): 26 s on 4 vCPUs (Intel Xeon)."]}}